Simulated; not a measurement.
{"formula": "SrFeCoGe2", "space_group": "I-4m2", "property": "electric field gradients and quadrupole couplings", "method": {"name": "r²SCAN", "program": "dft", "known_error": "In our tests on 74 crystals, none a known magnet or with a U, 83 quadrupole couplings lay typically 10% from the measured ones, but small ones can be far off, and in four salts with nearly degenerate d orbitals Fe's Mössbauer splittings were mostly 1.6 to 3 times too large."}, "notes": ["The gradients are for atoms at rest. Vzz is the tensor's principal value of largest size. A coupling is the size of eQVzz/h, for the isotope's tabulated quadrupole moment Q (Stone, IAEA, INDC(NDS)-0833, 2021).", "The gradients are those of the magnetic state, whose order, uneven filling of the orbitals or slight distortion can give a site a gradient or an asymmetry that the structure's symmetry forbids. Where it makes a site's atoms differ, the largest is given. An NQR line leaves out the hyperfine field of that order, which would split it.", "The remaining notes are on the crystal's structure and ground state.", "r²SCAN puts the magnetic metals Cr, Fe and Co too low in energy beside many of their compounds, so one that has been made can seem unstable, most of all where that element is among its competing phases.", "r²SCAN can give a metal moments that are too large, or that the real one lacks, and can choose the wrong order."], "caution": "Some of these results are doubtful; see the notes after them.", "structure": {"cell": {"a": 4.163, "c": 10.591}, "sites": [["Sr", "2a", 0, 0, 0], ["Fe", "2c", 0, 0.5, 0.25], ["Co", "2d", 0, 0.5, 0.75], ["Ge", "4e", 0, 0, 0.3622]], "relaxed_in": "r²SCAN", "starting_structure": "a calculated one from the Alexandria database"}, "values": {"sites": {"Sr": {"Vzz_1e21_V_per_m2": -3.1, "asymmetry": 0.52, "isotope": "87Sr", "quadrupole_coupling_size_MHz": 22.8, "highest_NQR_line_MHz": 3.72}, "Fe": {"Vzz_1e21_V_per_m2": -1.87, "asymmetry": 0.43}, "Co": {"Vzz_1e21_V_per_m2": -1.62, "asymmetry": 0.94, "Vzz_axis": "along c", "isotope": "59Co", "quadrupole_coupling_size_MHz": 16.4, "highest_NQR_line_MHz": 3.19}, "Ge": {"Vzz_1e21_V_per_m2": 12.0, "asymmetry": 0.36, "isotope": "73Ge", "quadrupole_coupling_size_MHz": 56.8, "highest_NQR_line_MHz": 9.37}}}, "ground_state": {"method": "r²SCAN", "program": "dft", "energy_above_hull_meV_per_atom": 142, "magnetic_order": "antiferromagnetic"}, "notes_on_the_results": {"notes": ["By Löwdin's projections, Co's d orbitals hold 7.84 electrons, and dxy + dx²−y² − (dxz + dyz)/2 − dz² is −0.16, with z along the axis of Vzz. These counts move charge from anions to cations, so they compare only between sites with like neighbours, and to about 0.03 electron. A positive imbalance makes Vzz more positive, but uneven p orbitals, which aren't counted, often outweigh it.", "At Sr, Fe and Ge, a coarser mesh of k-points may change the gradient by up to a quarter, or by 0.04 × 10²¹ V/m² where it is small.", "Where the asymmetry is near 1, Vzz's sign and axis say little.", "The remaining notes are on the crystal's structure and ground state.", "In its magnetic order, a distortion strains the crystal by up to 0.7%, which is averaged out in the structure that is given."]}, "run_times": {"this_property": ["r²SCAN single point with electric field gradients, 2 runs (10 atoms, spin-polarised): 2.8 min (1,024 k-points) and 5.0 min (2,160 k-points) on 16 vCPUs (AMD EPYC).", "r²SCAN single point (10 atoms, 576 k-points, spin-polarised): 1.9 min on 16 vCPUs (AMD EPYC).", "Together these used 2.6 vCPU-hours."]}}